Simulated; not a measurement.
{"formula": "Pd5As", "space_group": "C2/m", "property": "surface energy and work function", "of": {"face": "(1 1 -1)", "termination": "half a plane of Pd, with Pd at 0.40 Å beneath it as cut"}, "method": {"name": "r²SCAN on a slab", "program": "dft", "known_error": "In our r²SCAN tests, work functions were 0.2 eV too low on average and up to 0.7 (37 faces of 16 crystals), and five elements' mean surface energies within 21% of measurement; compounds' are untested."}, "notes": ["The surface stress is rough: in our test on one face of a metal, it went from 0.8 to 1.9 N/m with the mesh and the thickness.", "The cut leaves half of one plane on each side, and a face that ends in a whole plane can have very different values.", "The cut breaks 43.8 Pd–Pd (2.74 to 2.97 Å) and 4.6 Pd–As (2.63 Å) bonds per nm², for the two new faces together.", "The slab is bare and stoichiometric. A learned potential (PET-OMat) chose its cut and starting positions, from which r²SCAN relaxed it. A reconstruction may have been missed, and no other thickness was tried.", "The remaining notes are on the crystal's structure and ground state.", "A measured crystal that otherwise matches it is reported with a distortion to a lower symmetry, which the calculated one lacks."], "structure": {"cell": {"a": 5.556, "b": 7.755, "c": 8.515, "beta": 98.83}, "sites": [["Pd", "4g", 0, 0.1832, 0], ["Pd", "4i", 0.2568, 0, 0.5065], ["Pd", "4i", 0.3572, 0, 0.8522], ["Pd", "8j", 0.0372, 0.239, 0.6743], ["As", "4i", 0.2274, 0, 0.2137]], "relaxed_in": "r²SCAN", "starting_structure": "a calculated one from the Materials Project", "slab": {"atoms": 36, "thickness_A": 12.5, "surface_cell": {"a": 4.77, "b": 9.38, "gamma": 104.2}}}, "values": {"surface_energy_J_per_m2": 1.42, "work_function_eV": 4.7, "tensile_surface_stress_averaged_over_directions_N_per_m": 1.6, "outer_atoms_move_out_from_slab_middle_A": {"Pd": -0.19}}, "ground_state": {"method": "r²SCAN", "program": "dft", "energy_above_hull_meV_per_atom": 0, "magnetic_order": "none"}, "notes_on_the_results": {"notes": ["Another cut of this face gives 1.5 J/m², as the mean of its two sides."]}, "run_times": {"this_property": ["The learned potential PET-OMat, first guess at the structure, which DFT may not use (12 atoms): 10 s on 4 vCPUs (AMD EPYC).", "The learned potential PET-OMat, screening and relaxations of candidate slabs, 3 runs (at most 112 atoms): from 39 s (1 face) to 4.0 min (15 faces) on 16 vCPUs (AMD EPYC), summing to 6.2 min.", "r²SCAN relaxation in a fixed cell, 5 runs (cell with vacuum): from 39 s (24 atoms, 64 k-points, 4 steps) to 86 s (36 atoms, 32 k-points, 4 steps) on 16 vCPUs (AMD EPYC), summing to 5.7 min.", "r²SCAN single point, 9 runs: from 30 s (12 atoms, 1,152 k-points) to 1.8 min (36 atoms, 72 k-points, cell with vacuum) on 16 vCPUs (AMD EPYC), summing to 9.8 min.", "Together these used 5.8 vCPU-hours.", "These runs were for 5 cuts of its faces together."]}}